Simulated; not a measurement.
{"series": "Hf0.5Zr0.5O2 with n Ti on cation sites, in a cell of 32 formula units, as a (111) film at 0% strain", "what_changes": "the number n", "about": "These values are gathered from the members' own records, and the series may have further members that aren't given here. A pair of members is compared in the methods that have both. The methods disagree on it if two put it in opposite orders, each by more than any stated margin, and it's otherwise too close to tell if one is within that margin. Signs are counted likewise. A percentage is null where the mean size is within the margin. Agreement between methods doesn't show that they're right.", "quantities": [{"quantity": "the monoclinic (P2₁/c) phase's energy over that of the polar phase in the film's named orientation, in meV per formula unit", "methods_and_checks": ["DFT, from structures that the learned potential PET-MAD proposed. Each semilocal functional has its own relaxations, and any other method is a single point on those of r²SCAN+rVV10. A film is a bulk cell, strained from its own composition's stress-free polar phase. This phase takes its lowest orientation on that plane in r²SCAN+rVV10, while the polar one that it's set against isn't turned. The other methods mostly keep that orientation, which needn't be their lowest. The nearest checks against measurements follow, for r²SCAN+rVV10. The tetragonal phase's energy over the monoclinic's at 0 K, against the heats of that change in hot HfO2 and ZrO2: 28% too high on 2 values (mark 30%); the change is 98% off. This missed our marks. Whether the dopants with which one lab found a high remanent polarisation (Y, La, Sr, Ba, Nd, Sm and Er) favour polar over monoclinic HfO2, at 6.25%, more than those with a low one (Al, Ga, In, Mg, Co and Ni): 42 of 42 pairs go the right way. This met our marks. The order within either group wasn't tested. Which way HfO2's phases move with more Y, Sr, Ba, Mg or Ce, against experiment: 5 of 6 go the right way. This met our marks. The wrong one is Mg's."], "members": [{"member": "n = 0 (Hf16Zr16O64)", "note": "Its own record lists a doubt. The cell that is listed as the monoclinic phase is strongly distorted, and lies 31% of the way to the tetragonal phase.", "r²SCAN": 26.6, "PBEsol": 36.9, "LDA": 59.2, "HSE06": 13.2}, {"member": "n = 2 (Hf15Zr15Ti2O64)", "note": "A cell that was begun as the Pbcn phase ended nearest to the monoclinic one, 4.4 meV per formula unit lower in r²SCAN+rVV10, and isn't counted. Its own record lists a doubt. The cell that is listed as the monoclinic phase is strongly distorted, and lies 27% of the way to the polar phase.", "r²SCAN": 9.9, "PBEsol": 21.7, "LDA": 45.0, "HSE06": -5.9}, {"member": "n = 4 (Hf14Zr14Ti4O64)", "note": "A cell that was begun as the Pbcn phase ended nearest to the monoclinic one, 10.6 meV per formula unit lower in r²SCAN+rVV10, and isn't counted. Its own record lists a doubt. The cell that is listed as the monoclinic phase is strongly distorted, and lies 28% of the way to the polar phase.", "r²SCAN": 3.3, "PBEsol": 15.4, "LDA": 39.9, "HSE06": -13.9}]}, {"quantity": "the tetragonal (P4₂/nmc) phase's energy over that of the polar phase in the film's named orientation, in meV per formula unit", "methods_and_checks": ["DFT, from structures that the learned potential PET-MAD proposed. Each semilocal functional has its own relaxations, and any other method is a single point on those of r²SCAN+rVV10. A film is a bulk cell, strained from its own composition's stress-free polar phase. This phase takes its lowest orientation on that plane in r²SCAN+rVV10, while the polar one that it's set against isn't turned. The other methods mostly keep that orientation, which needn't be their lowest. The nearest checks against measurements follow, for r²SCAN+rVV10. The tetragonal phase's energy over the monoclinic's at 0 K, against the heats of that change in hot HfO2 and ZrO2: 28% too high on 2 values (mark 30%); the change is 98% off. This missed our marks. Whether the dopants with which one lab found a high remanent polarisation (Y, La, Sr, Ba, Nd, Sm and Er) favour polar over monoclinic HfO2, at 6.25%, more than those with a low one (Al, Ga, In, Mg, Co and Ni): 42 of 42 pairs go the right way. This met our marks. The order within either group wasn't tested. Which way HfO2's phases move with more Y, Sr, Ba, Mg or Ce, against experiment: 5 of 6 go the right way. This met our marks. The wrong one is Mg's."], "members": [{"member": "n = 0 (Hf16Zr16O64)", "r²SCAN+rVV10": 54.5, "r²SCAN": 56.8, "PBEsol": 51.3, "LDA": 40.9, "HSE06": 54.7}, {"member": "n = 2 (Hf15Zr15Ti2O64)", "r²SCAN+rVV10": 38.4, "r²SCAN": 35.6, "PBEsol": 36.3, "LDA": 33.7, "HSE06": 32.0}, {"member": "n = 4 (Hf14Zr14Ti4O64)", "note": "Its own record lists a doubt. The cell that is listed as tetragonal is so only on average. It has distorted with the cell's own period, and only 54% of the Hf and Zr that could have eight bonds keep them. An undistorted tetragonal phase would lie higher. In r²SCAN, the tetragonal phase relaxed to a structure nearer to the polar phase.", "r²SCAN+rVV10": 24.8, "PBEsol": 25.0, "LDA": 29.2, "HSE06": 13.0}], "agreement": {"margin": 2.0, "all methods": {"on_each_member's_sign": {"agree": 3, "disagree": 0}, "on_each_pair's_order": {"agree": 3, "disagree": 0}}, "PBEsol against r²SCAN+rVV10": {"on_each_member's_sign": {"agree": 3, "disagree": 0}, "on_each_pair's_order": {"agree": 3, "disagree": 0}, "mean_difference": -1.7, "mean_absolute_difference_as_percent_of_the_mean_size": 4.7, "mean_absolute_difference_in_changes_between_members_as_percent_of_their_mean_size": 11.4}, "LDA against r²SCAN+rVV10": {"on_each_member's_sign": {"agree": 3, "disagree": 0}, "on_each_pair's_order": {"agree": 3, "disagree": 0}, "mean_difference": -4.63, "mean_absolute_difference_as_percent_of_the_mean_size": 19.3, "mean_absolute_difference_in_changes_between_members_as_percent_of_their_mean_size": 60.6}, "HSE06 against r²SCAN+rVV10": {"on_each_member's_sign": {"agree": 3, "disagree": 0}, "on_each_pair's_order": {"agree": 3, "disagree": 0}, "mean_difference": -6.0, "mean_absolute_difference_as_percent_of_the_mean_size": 15.6, "mean_absolute_difference_in_changes_between_members_as_percent_of_their_mean_size": 40.4}, "r²SCAN against r²SCAN+rVV10": {"on_each_member's_sign": {"agree": 2, "disagree": 0}, "on_each_pair's_order": {"agree": 1, "disagree": 0}, "mean_difference": -0.25, "mean_absolute_difference_as_percent_of_the_mean_size": 5.5, "mean_absolute_difference_in_changes_between_members_as_percent_of_their_mean_size": 31.7}}}, {"quantity": "the best-oriented polar phase's energy over that of the polar phase in the film's named orientation, in meV per formula unit", "methods_and_checks": ["DFT, from structures that the learned potential PET-MAD proposed. Each semilocal functional has its own relaxations, and any other method is a single point on those of r²SCAN+rVV10. A film is a bulk cell, strained from its own composition's stress-free polar phase. This phase takes its lowest orientation on that plane in r²SCAN+rVV10, while the polar one that it's set against isn't turned. The other methods mostly keep that orientation, which needn't be their lowest. The nearest checks against measurements follow, for r²SCAN+rVV10. The tetragonal phase's energy over the monoclinic's at 0 K, against the heats of that change in hot HfO2 and ZrO2: 28% too high on 2 values (mark 30%); the change is 98% off. This missed our marks. Whether the dopants with which one lab found a high remanent polarisation (Y, La, Sr, Ba, Nd, Sm and Er) favour polar over monoclinic HfO2, at 6.25%, more than those with a low one (Al, Ga, In, Mg, Co and Ni): 42 of 42 pairs go the right way. This met our marks. The order within either group wasn't tested. Which way HfO2's phases move with more Y, Sr, Ba, Mg or Ce, against experiment: 5 of 6 go the right way. This met our marks. The wrong one is Mg's."], "members": [{"member": "n = 0 (Hf16Zr16O64)", "r²SCAN+rVV10": 0.0, "r²SCAN": 0.0, "PBEsol": 0.0, "LDA": 0.0, "HSE06": 0.0}, {"member": "n = 2 (Hf15Zr15Ti2O64)", "r²SCAN+rVV10": 0.0, "r²SCAN": 0.0, "PBEsol": 0.0, "LDA": 0.0, "HSE06": 0.0}, {"member": "n = 4 (Hf14Zr14Ti4O64)", "r²SCAN+rVV10": 0.0, "r²SCAN": 0.0, "PBEsol": 0.0, "LDA": 0.0, "HSE06": 0.0}], "agreement": {"margin": 2.0, "all methods": {"on_each_member's_sign": {"agree": 0, "disagree": 0, "too_close_to_tell": 3}, "on_each_pair's_order": {"agree": 0, "disagree": 0, "too_close_to_tell": 3}}, "r²SCAN against r²SCAN+rVV10": {"on_each_member's_sign": {"agree": 0, "disagree": 0, "too_close_to_tell": 3}, "on_each_pair's_order": {"agree": 0, "disagree": 0, "too_close_to_tell": 3}, "mean_difference": 0.0, "mean_absolute_difference_as_percent_of_the_mean_size": null, "mean_absolute_difference_in_changes_between_members_as_percent_of_their_mean_size": null}, "PBEsol against r²SCAN+rVV10": {"on_each_member's_sign": {"agree": 0, "disagree": 0, "too_close_to_tell": 3}, "on_each_pair's_order": {"agree": 0, "disagree": 0, "too_close_to_tell": 3}, "mean_difference": 0.0, "mean_absolute_difference_as_percent_of_the_mean_size": null, "mean_absolute_difference_in_changes_between_members_as_percent_of_their_mean_size": null}, "LDA against r²SCAN+rVV10": {"on_each_member's_sign": {"agree": 0, "disagree": 0, "too_close_to_tell": 3}, "on_each_pair's_order": {"agree": 0, "disagree": 0, "too_close_to_tell": 3}, "mean_difference": 0.0, "mean_absolute_difference_as_percent_of_the_mean_size": null, "mean_absolute_difference_in_changes_between_members_as_percent_of_their_mean_size": null}, "HSE06 against r²SCAN+rVV10": {"on_each_member's_sign": {"agree": 0, "disagree": 0, "too_close_to_tell": 3}, "on_each_pair's_order": {"agree": 0, "disagree": 0, "too_close_to_tell": 3}, "mean_difference": 0.0, "mean_absolute_difference_as_percent_of_the_mean_size": null, "mean_absolute_difference_in_changes_between_members_as_percent_of_their_mean_size": null}}}, {"quantity": "the polar phase's gap, in eV", "methods_and_checks": ["DFT, from structures that the learned potential PET-MAD proposed. Each semilocal functional has its own relaxations, and any other method is a single point on those of r²SCAN+rVV10. A film is a bulk cell, strained from its own composition's stress-free polar phase. The gap counts a defect's level. The nearest checks against measurements follow. The HSE06 gap, against a film of Hf0.5Zr0.5O2: 6% too high on 1 value (mark 10%). This met our marks."], "members": [{"member": "n = 0 (Hf16Zr16O64)", "r²SCAN+rVV10": 4.58, "r²SCAN": 4.58, "PBEsol": 4.03, "LDA": 4.06, "HSE06": 5.72}, {"member": "n = 2 (Hf15Zr15Ti2O64)", "r²SCAN+rVV10": 3.4, "r²SCAN": 3.4, "PBEsol": 3.02, "LDA": 3.04, "HSE06": 4.68}, {"member": "n = 4 (Hf14Zr14Ti4O64)", "r²SCAN+rVV10": 3.34, "r²SCAN": 3.35, "PBEsol": 2.95, "LDA": 2.97, "HSE06": 4.61}], "agreement": {"margin": 0.03, "all methods": {"on_each_member's_sign": {"agree": 3, "disagree": 0}, "on_each_pair's_order": {"agree": 3, "disagree": 0}}, "r²SCAN against r²SCAN+rVV10": {"on_each_member's_sign": {"agree": 3, "disagree": 0}, "on_each_pair's_order": {"agree": 3, "disagree": 0}, "mean_difference": 0.00333, "mean_absolute_difference_as_percent_of_the_mean_size": 0.1, "mean_absolute_difference_in_changes_between_members_as_percent_of_their_mean_size": 0.8}, "PBEsol against r²SCAN+rVV10": {"on_each_member's_sign": {"agree": 3, "disagree": 0}, "on_each_pair's_order": {"agree": 3, "disagree": 0}, "mean_difference": -0.44, "mean_absolute_difference_as_percent_of_the_mean_size": 11.7, "mean_absolute_difference_in_changes_between_members_as_percent_of_their_mean_size": 13.7}, "LDA against r²SCAN+rVV10": {"on_each_member's_sign": {"agree": 3, "disagree": 0}, "on_each_pair's_order": {"agree": 3, "disagree": 0}, "mean_difference": -0.417, "mean_absolute_difference_as_percent_of_the_mean_size": 11.0, "mean_absolute_difference_in_changes_between_members_as_percent_of_their_mean_size": 12.9}, "HSE06 against r²SCAN+rVV10": {"on_each_member's_sign": {"agree": 3, "disagree": 0}, "on_each_pair's_order": {"agree": 3, "disagree": 0}, "mean_difference": 1.23, "mean_absolute_difference_as_percent_of_the_mean_size": 32.6, "mean_absolute_difference_in_changes_between_members_as_percent_of_their_mean_size": 11.3}}}, {"quantity": "the barrier to uniform reversal by the tetragonal structure, in meV per formula unit", "methods_and_checks": ["DFT, from structures that the learned potential PET-MAD proposed. Each semilocal functional has its own relaxations, and any other method is a single point on those of r²SCAN+rVV10. A film is a bulk cell, strained from its own composition's stress-free polar phase. A barrier is its top over the starting state, so it leaves out the larger climb from any lower structure on the way. Barriers have no measured values. The nearest checks against measurements follow, for r²SCAN+rVV10. The steepest slope of a uniform reversal's energy against its polarisation, on the route where it's least, against the coercive fields along c of (111) HfO2 films with Ce, Y or Zr: 7.7 times as large on 5 values (mark 50%). This missed our marks. Films switch by nuclei and moving walls."], "members": [{"member": "n = 0 (Hf16Zr16O64)", "r²SCAN+rVV10": 62.6, "r²SCAN": 61.4, "PBEsol": 59.5, "LDA": 57.6, "HSE06": 60.0}, {"member": "n = 2 (Hf15Zr15Ti2O64)", "r²SCAN+rVV10": 57.3, "r²SCAN": 55.8, "PBEsol": 55.8, "LDA": 54.4, "HSE06": 49.8}, {"member": "n = 4 (Hf14Zr14Ti4O64)", "note": "Its own record lists a doubt. In r²SCAN the band by the tetragonal structure settled on another way than in r²SCAN+rVV10, so its top (47.2 meV per formula unit) isn't counted as this route's barrier.", "r²SCAN+rVV10": 51.4, "PBEsol": 50.7, "LDA": 57.4, "HSE06": 42.3}], "agreement": {"margin": 2.0, "all methods": {"on_each_member's_sign": {"agree": 3, "disagree": 0}, "on_each_pair's_order": {"agree": 1, "disagree": 1, "too_close_to_tell": 1}}, "PBEsol against r²SCAN+rVV10": {"on_each_member's_sign": {"agree": 3, "disagree": 0}, "on_each_pair's_order": {"agree": 3, "disagree": 0}, "mean_difference": -1.77, "mean_absolute_difference_as_percent_of_the_mean_size": 3.1, "mean_absolute_difference_in_changes_between_members_as_percent_of_their_mean_size": 21.4}, "LDA against r²SCAN+rVV10": {"on_each_member's_sign": {"agree": 3, "disagree": 0}, "on_each_pair's_order": {"agree": 1, "disagree": 1, "too_close_to_tell": 1}, "mean_difference": -0.633, "mean_absolute_difference_as_percent_of_the_mean_size": 8.1, "mean_absolute_difference_in_changes_between_members_as_percent_of_their_mean_size": 98.2}, "HSE06 against r²SCAN+rVV10": {"on_each_member's_sign": {"agree": 3, "disagree": 0}, "on_each_pair's_order": {"agree": 3, "disagree": 0}, "mean_difference": -6.4, "mean_absolute_difference_as_percent_of_the_mean_size": 11.2, "mean_absolute_difference_in_changes_between_members_as_percent_of_their_mean_size": 58.0}, "r²SCAN against r²SCAN+rVV10": {"on_each_member's_sign": {"agree": 2, "disagree": 0}, "on_each_pair's_order": {"agree": 1, "disagree": 0}, "mean_difference": -1.35, "mean_absolute_difference_as_percent_of_the_mean_size": 2.3, "mean_absolute_difference_in_changes_between_members_as_percent_of_their_mean_size": 5.7}}}, {"quantity": "the barrier to uniform reversal across the cation planes, in meV per formula unit", "methods_and_checks": ["DFT, from structures that the learned potential PET-MAD proposed. Each semilocal functional has its own relaxations, and any other method is a single point on those of r²SCAN+rVV10. A film is a bulk cell, strained from its own composition's stress-free polar phase. A barrier is its top over the starting state, so it leaves out the larger climb from any lower structure on the way. Barriers have no measured values. The nearest checks against measurements follow, for r²SCAN+rVV10. The steepest slope of a uniform reversal's energy against its polarisation, on the route where it's least, against the coercive fields along c of (111) HfO2 films with Ce, Y or Zr: 7.7 times as large on 5 values (mark 50%). This missed our marks. Films switch by nuclei and moving walls."], "members": [{"member": "n = 0 (Hf16Zr16O64)", "r²SCAN+rVV10": 151.6, "r²SCAN": 164.3, "PBEsol": 155.5, "LDA": 154.0, "HSE06": 182.9}, {"member": "n = 2 (Hf15Zr15Ti2O64)", "r²SCAN+rVV10": 138.1, "r²SCAN": 151.3, "PBEsol": 140.3, "LDA": 137.9, "HSE06": 167.1}, {"member": "n = 4 (Hf14Zr14Ti4O64)", "r²SCAN+rVV10": 121.3, "r²SCAN": 135.7, "PBEsol": 121.8, "LDA": 118.5, "HSE06": 148.2}], "agreement": {"margin": 2.0, "all methods": {"on_each_member's_sign": {"agree": 3, "disagree": 0}, "on_each_pair's_order": {"agree": 3, "disagree": 0}}, "r²SCAN against r²SCAN+rVV10": {"on_each_member's_sign": {"agree": 3, "disagree": 0}, "on_each_pair's_order": {"agree": 3, "disagree": 0}, "mean_difference": 13.4, "mean_absolute_difference_as_percent_of_the_mean_size": 9.8, "mean_absolute_difference_in_changes_between_members_as_percent_of_their_mean_size": 5.6}, "PBEsol against r²SCAN+rVV10": {"on_each_member's_sign": {"agree": 3, "disagree": 0}, "on_each_pair's_order": {"agree": 3, "disagree": 0}, "mean_difference": 2.2, "mean_absolute_difference_as_percent_of_the_mean_size": 1.6, "mean_absolute_difference_in_changes_between_members_as_percent_of_their_mean_size": 11.2}, "LDA against r²SCAN+rVV10": {"on_each_member's_sign": {"agree": 3, "disagree": 0}, "on_each_pair's_order": {"agree": 3, "disagree": 0}, "mean_difference": -0.2, "mean_absolute_difference_as_percent_of_the_mean_size": 1.3, "mean_absolute_difference_in_changes_between_members_as_percent_of_their_mean_size": 17.2}, "HSE06 against r²SCAN+rVV10": {"on_each_member's_sign": {"agree": 3, "disagree": 0}, "on_each_pair's_order": {"agree": 3, "disagree": 0}, "mean_difference": 29.1, "mean_absolute_difference_as_percent_of_the_mean_size": 21.2, "mean_absolute_difference_in_changes_between_members_as_percent_of_their_mean_size": 14.5}}}, {"quantity": "the barrier on the lowest free path found, in meV per formula unit", "methods_and_checks": ["DFT, from structures that the learned potential PET-MAD proposed. Each semilocal functional has its own relaxations, and any other method is a single point on those of r²SCAN+rVV10. A film is a bulk cell, strained from its own composition's stress-free polar phase. A barrier is its top over the starting state, so it leaves out the larger climb from any lower structure on the way. On a free path the rows of atoms needn't reverse in step, so its barrier depends on the cell's size. The main method is r²SCAN+rVV10. The other methods have only the saddle that is highest in the main one. Barriers have no measured values. The nearest checks against measurements follow, for r²SCAN+rVV10. The steepest slope of a uniform reversal's energy against its polarisation, on the route where it's least, against the coercive fields along c of (111) HfO2 films with Ce, Y or Zr: 7.7 times as large on 5 values (mark 50%). This missed our marks. Films switch by nuclei and moving walls."], "members": [{"member": "n = 0 (Hf16Zr16O64)", "r²SCAN+rVV10": 57.8, "r²SCAN": 62.1, "PBEsol": 57.2, "LDA": 57.0}, {"member": "n = 2 (Hf15Zr15Ti2O64)", "r²SCAN+rVV10": 47.1, "r²SCAN": 43.4, "PBEsol": 46.4, "LDA": 47.7, "HSE06": 40.7}, {"member": "n = 4 (Hf14Zr14Ti4O64)", "note": "Its own record lists a doubt. On the free path HSE06 has only a point at the r²SCAN+rVV10 top, and is much lower there. Its own top may lie elsewhere on that path and be higher. ", "r²SCAN": 24.7, "PBEsol": 32.6, "LDA": 39.4, "HSE06": 19.6}]}, {"quantity": "the polarisation that reverses by the tetragonal structure, in μC/cm²", "methods_and_checks": ["DFT, from structures that the learned potential PET-MAD proposed. Each semilocal functional has its own relaxations, and any other method is a single point on those of r²SCAN+rVV10. A film is a bulk cell, strained from its own composition's stress-free polar phase. The nearest checks against measurements follow, for r²SCAN+rVV10. The polarisation by the tetragonal route, against spontaneous ones inferred from Y-doped HfO2 films: 12% off on 3 values (mark 20%). This met our marks. That polarisation, against √3 times the remanent one of (111) HfO2 films with Ce, Y or Zr: 2.1 times as large on 5 values (mark 20%); the changes are 46% off; 2 of 2 go the right way. This missed our marks. A remanent value counts only the part of a film that is polar and switches."], "members": [{"member": "n = 0 (Hf16Zr16O64)", "r²SCAN+rVV10": 53.8, "r²SCAN": 52.0, "PBEsol": 54.5, "LDA": 56.6}, {"member": "n = 2 (Hf15Zr15Ti2O64)", "r²SCAN+rVV10": 53.5, "r²SCAN": 50.6, "PBEsol": 54.4, "LDA": 57.3}, {"member": "n = 4 (Hf14Zr14Ti4O64)", "r²SCAN+rVV10": 53.4, "r²SCAN": 49.1, "PBEsol": 54.4, "LDA": 58.2}], "agreement": {"margin": 0.3, "all methods": {"on_each_member's_sign": {"agree": 3, "disagree": 0}, "on_each_pair's_order": {"agree": 0, "disagree": 3}}, "r²SCAN against r²SCAN+rVV10": {"on_each_member's_sign": {"agree": 3, "disagree": 0}, "on_each_pair's_order": {"agree": 1, "disagree": 0, "too_close_to_tell": 2}, "mean_difference": -3.0, "mean_absolute_difference_as_percent_of_the_mean_size": 5.6, "mean_absolute_difference_in_changes_between_members_as_percent_of_their_mean_size": null}, "PBEsol against r²SCAN+rVV10": {"on_each_member's_sign": {"agree": 3, "disagree": 0}, "on_each_pair's_order": {"agree": 0, "disagree": 0, "too_close_to_tell": 3}, "mean_difference": 0.867, "mean_absolute_difference_as_percent_of_the_mean_size": 1.6, "mean_absolute_difference_in_changes_between_members_as_percent_of_their_mean_size": null}, "LDA against r²SCAN+rVV10": {"on_each_member's_sign": {"agree": 3, "disagree": 0}, "on_each_pair's_order": {"agree": 0, "disagree": 1, "too_close_to_tell": 2}, "mean_difference": 3.8, "mean_absolute_difference_as_percent_of_the_mean_size": 7.1, "mean_absolute_difference_in_changes_between_members_as_percent_of_their_mean_size": null}}}, {"quantity": "the polarisation that reverses across the cation planes, in μC/cm²", "methods_and_checks": ["DFT, from structures that the learned potential PET-MAD proposed. Each semilocal functional has its own relaxations, and any other method is a single point on those of r²SCAN+rVV10. A film is a bulk cell, strained from its own composition's stress-free polar phase. The nearest checks against measurements follow, for r²SCAN+rVV10. The polarisation by the tetragonal route, against spontaneous ones inferred from Y-doped HfO2 films: 12% off on 3 values (mark 20%). This met our marks. That polarisation, against √3 times the remanent one of (111) HfO2 films with Ce, Y or Zr: 2.1 times as large on 5 values (mark 20%); the changes are 46% off; 2 of 2 go the right way. This missed our marks. A remanent value counts only the part of a film that is polar and switches."], "members": [{"member": "n = 0 (Hf16Zr16O64)", "r²SCAN+rVV10": 67.3, "r²SCAN": 68.5, "PBEsol": 66.9, "LDA": 66.8}, {"member": "n = 2 (Hf15Zr15Ti2O64)", "r²SCAN+rVV10": 68.4, "r²SCAN": 70.6, "PBEsol": 67.9, "LDA": 67.0}, {"member": "n = 4 (Hf14Zr14Ti4O64)", "r²SCAN+rVV10": 69.8, "r²SCAN": 73.8, "PBEsol": 69.2, "LDA": 67.3}], "agreement": {"margin": 0.3, "all methods": {"on_each_member's_sign": {"agree": 3, "disagree": 0}, "on_each_pair's_order": {"agree": 1, "disagree": 0, "too_close_to_tell": 2}}, "r²SCAN against r²SCAN+rVV10": {"on_each_member's_sign": {"agree": 3, "disagree": 0}, "on_each_pair's_order": {"agree": 3, "disagree": 0}, "mean_difference": 2.47, "mean_absolute_difference_as_percent_of_the_mean_size": 3.6, "mean_absolute_difference_in_changes_between_members_as_percent_of_their_mean_size": 112.0}, "PBEsol against r²SCAN+rVV10": {"on_each_member's_sign": {"agree": 3, "disagree": 0}, "on_each_pair's_order": {"agree": 3, "disagree": 0}, "mean_difference": -0.5, "mean_absolute_difference_as_percent_of_the_mean_size": 0.7, "mean_absolute_difference_in_changes_between_members_as_percent_of_their_mean_size": 8.0}, "LDA against r²SCAN+rVV10": {"on_each_member's_sign": {"agree": 3, "disagree": 0}, "on_each_pair's_order": {"agree": 1, "disagree": 0, "too_close_to_tell": 2}, "mean_difference": -1.47, "mean_absolute_difference_as_percent_of_the_mean_size": 2.1, "mean_absolute_difference_in_changes_between_members_as_percent_of_their_mean_size": 80.0}}}]}